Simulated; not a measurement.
{"formula": "LaCuO2", "space_group": "R-3m", "property": "formation and cohesive energy", "units": {"formation energy": "eV per atom", "cohesive energy": "eV per atom"}, "notes": ["The measured volume is a single paper's, mostly at room temperature, and other papers' can differ from it by 1 or 2%.", "These energies are for 0 K, without zero-point motion, and without spin–orbit coupling unless their method names it.", "The starting structure is a measured one from the Crystallography Open Database, with 4 atoms in the primitive cell.", "A method without structure_from relaxed the crystal itself. Its time sums all of its runs on this crystal, with any search of magnetic orders. A method with structure_from starts from that ground state, whose runs its time leaves out, and so does one with relaxed_again_from, which then relaxes the crystal by its own method. Runs on elements and free atoms, which many crystals share, are mostly left out too. Machines differ, so like runs' times can differ severalfold. K-points are counted before symmetry."], "calculated": {"the local density approximation": [{"method": "LDA", "program": "our DFT code", "notes": ["Its PAW files were made for PBE, and in tests two programs' LDA formation energies typically differed by 0.01 eV per atom, and by 0.02 in oxides."], "values": {"formation energy": -2.502}, "volume_above_measured_percent": -4.9, "vCPU_hours": 0.021, "longest_run": "Our DFT code, LDA single point (4 atoms, 196 k-points, spin-polarised): 4 s on 4 vCPUs (AMD EPYC)"}], "GGAs": [{"method": "BLYP", "program": "our DFT code", "values": {"formation energy": -2.516}, "volume_above_measured_percent": 5.2, "vCPU_hours": 0.023, "longest_run": "Our DFT code, BLYP single point (4 atoms, 196 k-points, spin-polarised): 5 s on 4 vCPUs (AMD EPYC)"}, {"method": "PBE", "program": "our DFT code", "values": {"formation energy": -2.311}, "volume_above_measured_percent": 1.5, "vCPU_hours": 0.022, "longest_run": "Our DFT code, PBE relaxation (4 atoms, 196 k-points, 5 steps): 5 s on 4 vCPUs (AMD EPYC)"}, {"method": "PBEsol", "program": "our DFT code", "values": {"formation energy": -2.313}, "volume_above_measured_percent": -2.3, "vCPU_hours": 0.021, "longest_run": "Our DFT code, PBEsol single point (4 atoms, 196 k-points, spin-polarised): 4 s on 4 vCPUs (AMD EPYC)"}, {"method": "revPBE", "program": "our DFT code", "values": {"formation energy": -2.217}, "volume_above_measured_percent": 3.6, "vCPU_hours": 0.023, "longest_run": "Our DFT code, revPBE relaxation (4 atoms, 196 k-points, 5 steps): 5 s on 4 vCPUs (AMD EPYC)"}, {"method": "RPBE", "program": "our DFT code", "values": {"formation energy": -2.219}, "volume_above_measured_percent": 4.3, "vCPU_hours": 0.023, "longest_run": "Our DFT code, RPBE relaxation (4 atoms, 196 k-points, 6 steps): 5 s on 4 vCPUs (AMD EPYC)"}], "GGAs with dispersion forces": [{"method": "BEEF-vdW", "program": "VASP 6.6.1", "values": {"formation energy": -2.376}, "volume_above_measured_percent": 3.1}, {"method": "optB86b-vdW", "program": "VASP 6.6.1", "values": {"formation energy": -2.43}, "volume_above_measured_percent": -0.4}, {"method": "optB88-vdW", "program": "VASP 6.6.1", "values": {"formation energy": -2.532}, "volume_above_measured_percent": 0.7}, {"method": "PBE+D3", "program": "our DFT code", "values": {"formation energy": -2.282}, "volume_above_measured_percent": -0.6, "vCPU_hours": 0.022, "longest_run": "Our DFT code, PBE+D3 single point (4 atoms, 196 k-points, spin-polarised): 4 s on 4 vCPUs (AMD EPYC)"}, {"method": "rev-vdW-DF2", "program": "VASP 6.6.1", "values": {"formation energy": -2.437}, "volume_above_measured_percent": -0.1}, {"method": "revPBE+D3", "program": "our DFT code", "values": {"formation energy": -2.16}, "volume_above_measured_percent": -0.5, "vCPU_hours": 0.023, "longest_run": "Our DFT code, revPBE+D3 relaxation (4 atoms, 196 k-points, 5 steps): 5 s on 4 vCPUs (AMD EPYC)"}, {"method": "rVV10", "program": "VASP 6.6.1", "values": {"formation energy": -2.476}, "volume_above_measured_percent": 2.6}, {"method": "vdW-DF-cx", "program": "VASP 6.6.1", "values": {"formation energy": -2.358}, "volume_above_measured_percent": -1.4}, {"method": "vdW-DF2", "program": "VASP 6.6.1", "values": {"formation energy": -2.688}, "volume_above_measured_percent": 7.2}, {"method": "vdW-DF3-opt2", "program": "VASP 6.6.1", "values": {"formation energy": -2.46}, "volume_above_measured_percent": -0.5}], "meta-GGAs": [{"method": "LAK", "program": "VASP 6.6.1", "values": {"formation energy": -2.59}, "volume_above_measured_percent": 3.2, "notes_on_the_results": {"notes": ["Its formation energy is from double hcp La (space group P6_3/mmc, antiferromagnetic in LAK, unlike the real metal), fcc Cu (space group Fm-3m) and O₂ molecules."]}}, {"method": "MS2", "program": "VASP 6.6.1", "values": {"formation energy": -2.319}, "volume_above_measured_percent": -1.3}, {"method": "revTPSS", "program": "VASP 6.6.1", "notes": ["In our tests this functional took one or more elements, which it isn't run on, to energies that seem too low by over 0.1 eV per atom. A compound could do the same."], "values": {"formation energy": -2.222}, "volume_above_measured_percent": -0.1}, {"method": "r²SCAN", "program": "our DFT code", "values": {"formation energy": -2.496, "cohesive energy": 5.87}, "volume_above_measured_percent": -0.1, "vCPU_hours": 0.036, "longest_run": "Our DFT code, r²SCAN relaxation (4 atoms, 196 k-points, 6 steps): 16 s on 4 vCPUs (AMD EPYC)"}, {"method": "r²SCAN+D3", "program": "our DFT code", "values": {"formation energy": -2.484}, "volume_above_measured_percent": -1.0, "vCPU_hours": 0.023, "longest_run": "Our DFT code, r²SCAN+D3 single point (4 atoms, 196 k-points, spin-polarised): 5 s on 4 vCPUs (AMD EPYC)"}, {"method": "r²SCAN+D4", "program": "our DFT code", "values": {"formation energy": -2.511}, "volume_above_measured_percent": -0.8, "vCPU_hours": 0.023, "longest_run": "Our DFT code, r²SCAN+D4 relaxation (4 atoms, 196 k-points, 5 steps): 5 s on 4 vCPUs (AMD EPYC)"}, {"method": "r²SCAN+rVV10", "program": "our DFT code", "values": {"formation energy": -2.505, "cohesive energy": 6.02}, "volume_above_measured_percent": -1.0, "vCPU_hours": 0.026, "longest_run": "Our DFT code, r²SCAN+rVV10 single point (4 atoms, 196 k-points, spin-polarised): 5 s on 4 vCPUs (AMD EPYC)"}, {"method": "SCAN", "program": "VASP 6.6.1", "values": {"formation energy": -2.526}, "volume_above_measured_percent": -0.9}], "hybrid functionals": [{"method": "B3LYP", "program": "our DFT code", "values": {"formation energy": -2.65}, "volume_above_measured_percent": 3.0, "vCPU_hours": 0.14, "longest_run": "Our DFT code, B3LYP single point with band energies (4 atoms, 196 k-points, bands at 1 k-point): 14 s on 16 vCPUs (AMD EPYC)"}, {"method": "HSE06", "program": "our DFT code", "values": {"formation energy": -2.431}, "volume_above_measured_percent": -0.2, "vCPU_hours": 0.15, "longest_run": "Our DFT code, HSE06 single point with band energies (4 atoms, 196 k-points, bands at 1 k-point): 17 s on 16 vCPUs (Intel Xeon)"}, {"method": "HSE06+D3", "program": "our DFT code", "values": {"formation energy": -2.384}, "volume_above_measured_percent": -2.8, "vCPU_hours": 0.13, "longest_run": "Our DFT code, HSE06+D3 relaxation (4 atoms, 108 k-points, 5 steps): 11 s on 16 vCPUs (AMD EPYC)"}, {"method": "HSEsol", "program": "our DFT code", "values": {"formation energy": -2.457}, "volume_above_measured_percent": -2.6, "vCPU_hours": 0.29, "longest_run": "Our DFT code, HSEsol relaxation (4 atoms, 108 k-points, 7 steps): 39 s on 16 vCPUs (AMD EPYC)"}, {"method": "PBE0", "program": "our DFT code", "values": {"formation energy": -2.46}, "volume_above_measured_percent": -0.1, "vCPU_hours": 0.14, "longest_run": "Our DFT code, PBE0 relaxation (4 atoms, 108 k-points, 5 steps): 13 s on 16 vCPUs (AMD EPYC)"}, {"method": "r²SCAN0", "program": "our DFT code", "values": {"formation energy": -2.593}, "volume_above_measured_percent": -0.8, "vCPU_hours": 0.2, "longest_run": "Our DFT code, r²SCAN0 single point with band energies (4 atoms, 196 k-points, bands at 1 k-point): 15 s on 16 vCPUs (AMD EPYC)"}, {"method": "r²SCANh", "program": "our DFT code", "values": {"formation energy": -2.538}, "volume_above_measured_percent": -0.3, "vCPU_hours": 0.16, "longest_run": "Our DFT code, r²SCANh single point with band energies (4 atoms, 196 k-points, bands at 1 k-point): 21 s on 16 vCPUs (Intel Xeon)"}]}, "without_a_value": [{"methods": ["AM05 in VASP"], "why": "It ran, and gave no value of this that we count. Its report says: Elemental O couldn't be calculated in AM05, so there is no formation energy."}, {"methods": ["r²SCAN-L in VASP"], "why": "Our set-up doesn't run it."}, {"methods": ["OFR2 in VASP"], "why": "Our set-up doesn't run it."}], "notes_on_the_results": {"notes_on_several_methods": [{"methods": ["r²SCAN", "r²SCAN+D3", "r²SCAN+D4", "r²SCAN+rVV10"], "note": "r²SCAN binds monovalent Cu in oxides too weakly against divalent Cu and the metal."}]}}